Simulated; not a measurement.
{"formula": "Sm2ZrS5", "space_group": "Pnma", "property": "effective masses", "method": {"name": "r²SCAN without spin–orbit coupling or phonons, as the bare bands' conductivity masses, averaged over each edge's carriers at 300 K", "program": "Our DFT code and BoltzTraP2 26.3.1", "known_error": "We have no test with 4f electrons in the core, and in our tests against HSE06 with spin–orbit coupling, r²SCAN's mean masses were 8% off for the electrons of 12 semiconductors and 13% off for the holes of nine, which were mostly too light."}, "notes": ["A carrier's mass is the harmonic mean over directions.", "The distance to the next band is the least at one k-point, among the states within 0.1 eV of the edge.", "Real 4f levels, which are left out, can lie within the gap, and then take the place of a band edge.", "The remaining notes are on the crystal's structure and ground state.", "Sm is calculated as trivalent, with its 4f electrons held in the core, so their moment and levels are left out. Its PAW file is pslibrary's, regenerated with an added f projector that was set by agreement with VASP.", "Sm's empty 4f level may really lie below the conduction band, and narrow the gap.", "The gap in r²SCAN is typically 20 to 30% too narrow, by our tests."], "structure": {"cell": {"a": 11.648, "b": 7.893, "c": 7.342}, "sites": [["Sm", "8d", 0.1775, 0.0017, 0.0277], ["Zr", "4c", 0.4929, 0.25, 0.0761], ["S", "4c", 0.207, 0.25, 0.315], ["S", "4c", 0.3171, 0.25, 0.8368], ["S", "4c", 0.4962, 0.25, 0.4462], ["S", "8d", 0.09, 0.036, 0.6622]], "relaxed_in": "r²SCAN", "starting_structure": "a calculated one from the Materials Project"}, "values": {"electron_mass_mₑ": 0.71, "electron_masses_by_direction_mₑ": {"along b": 0.49, "along c": 0.89, "along a": 0.96}, "electron_density_of_states_mass_mₑ": 0.71, "effective_density_of_conduction_states_at_300_K_per_cm3": 1.5e+19, "conduction_bottom_at": "Γ", "distance_to_the_next_conduction_band_eV": 0.41, "hole_mass_mₑ": 0.67, "hole_masses_by_direction_mₑ": {"along c": 0.48, "along b": 0.73, "along a": 0.98}, "hole_density_of_states_mass_mₑ": 0.64, "effective_density_of_valence_states_at_300_K_per_cm3": 1.3e+19, "valence_top_at": "Γ", "distance_to_the_next_valence_band_eV": 0.18}, "ground_state": {"method": "r²SCAN", "program": "our DFT code", "energy_above_hull_meV_per_atom": 0, "magnetic_order_without_4f_moments": "none"}, "run_times": {"this_property": ["Our DFT code, r²SCAN single point with band energies, 6 runs (32 atoms, 18 k-points): from 13 s (bands at 24 k-points) to 61 s (bands at 320 k-points) on 16 vCPUs (AMD EPYC), summing to 3.9 min.", "BoltzTraP2, band interpolation and Boltzmann transport (32 atoms, 5 bands, 382 irreducible k-points): 7 s on 4 vCPUs (AMD EPYC).", "Together these used 63 vCPU-minutes."]}}